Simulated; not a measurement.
{"formula": "CuZnGaSe3", "space_group": "Cm", "property": "Seebeck coefficient against doping and temperature", "of": {"carriers": "electrons"}, "method": {"name": "Boltzmann equation at a constant relaxation time, on r²SCAN's bands with spin–orbit coupling", "program": "The DFT code and BoltzTraP2 26.3.1", "known_error": "In our tests on 18 doped crystals with gaps under 1 eV in r²SCAN, it missed 76 measured coefficients by 24 μV/K in the median, and nine in ten by under 100."}, "notes": ["BoltzTraP2 interpolated the bands from 342 k-points that symmetry leaves distinct, and misses further points near the edges by about 1 meV.", "The undoped values hang on the gap, and the coefficient above all on the assumption that electrons and holes have the same relaxation time. At 300 K they hold only for a perfect crystal, since a real one's defects can outnumber so few carriers.", "Each mass is that of one parabolic band with as many electrons and the same conductivity or Seebeck coefficient. Those are of the electrons alone, and count the undoped crystal's own among them.", "The values without an axis are for grains of all orientations side by side. In so low a symmetry the axes are the conductivity's principal ones, which are found anew at each doping and temperature.", "While one sign of carrier conducts, the coefficient depends on how the relaxation time changes with energy, and not on its length. The second set of values has scattering in proportion to the density of states, which in doped crystals missed measurements by more, nearly always falling short, and sometimes had the wrong sign.", "Doping only moves the Fermi level in the static crystal's bands, which is crude at 10²¹ per cm³. Phonon drag and polarons are left out, and whether the crystal can be so doped or so heated isn't calculated.", "The remaining notes are on the crystal's structure and ground state.", "r²SCAN puts Cu's and Ag's filled d levels too high, so such a compound's gap is typically 0.6 to 1.1 eV too narrow, and can close."], "caution": "Some of these results are doubtful; see the notes after them.", "values": {"net_doping_per_cm3": [1e+18, 1e+19, 1e+20, 1e+21], "seebeck_coefficient_microvolt_per_K": {"300 K": [-198, -67, -30, null], "600 K": [-271, -128, -67, null], "900 K": [-183, -176, -105, null]}, "seebeck_coefficient_with_scattering_by_density_of_states_microvolt_per_K": {"300 K": [-143, -28, 25, null], "600 K": [-218, -66, 23, null], "900 K": [-192, -101, 13, null]}, "seebeck_coefficient_by_axis_microvolt_per_K": {"best conducting": {"300 K": [-197, -67, -36, null], "600 K": [-254, -129, -82, null], "900 K": [-102, -176, -130, null]}, "second": {"300 K": [-199, -68, -28, null], "600 K": [-279, -128, -60, null], "900 K": [-226, -177, -91, null]}, "third": {"300 K": [-199, -67, -24, null], "600 K": [-285, -126, -52, null], "900 K": [-264, -174, -79, null]}}, "conductivity_over_relaxation_time_1e18_per_ohm_m_s": {"300 K": [0.26, 2.1, 12, null], "600 K": [0.25, 2.0, 12, null], "900 K": [0.61, 1.8, 11, null]}, "conductivity_over_relaxation_time_by_axis_1e18_per_ohm_m_s": {"best conducting": {"300 K": [0.3, 2.4, 14, null], "600 K": [0.29, 2.2, 15, null], "900 K": [0.79, 2.1, 14, null]}, "second": {"300 K": [0.26, 2.1, 11, null], "600 K": [0.24, 1.9, 11, null], "900 K": [0.57, 1.8, 10, null]}, "third": {"300 K": [0.23, 1.9, 9.5, null], "600 K": [0.22, 1.7, 9.1, null], "900 K": [0.48, 1.6, 8.3, null]}}, "undoped_seebeck_coefficient_microvolt_per_K": {"300 K": -455, "600 K": -227, "900 K": -159}, "undoped_seebeck_coefficient_with_scattering_by_density_of_states_microvolt_per_K": {"300 K": -668, "600 K": -317, "900 K": -207}, "undoped_seebeck_coefficient_by_axis_microvolt_per_K": {"best conducting": {"300 K": -215, "600 K": -87, "900 K": -52}, "second": {"300 K": -589, "600 K": -304, "900 K": -219}, "third": {"300 K": -730, "600 K": -384, "900 K": -279}}, "undoped_conductivity_over_relaxation_time_1e18_per_ohm_m_s": {"300 K": 0.00056, "600 K": 0.086, "900 K": 0.53}, "undoped_conductivity_over_relaxation_time_by_axis_1e18_per_ohm_m_s": {"best conducting": {"300 K": 0.00076, "600 K": 0.12, "900 K": 0.72}, "second": {"300 K": 0.0005, "600 K": 0.078, "900 K": 0.48}, "third": {"300 K": 0.00042, "600 K": 0.065, "900 K": 0.4}}, "undoped_carriers_of_each_sign_per_cm3": {"300 K": 1700000000000000.0, "600 K": 3.2e+17, "900 K": 2.4e+18}, "fermi_level_above_the_conduction_band_bottom_eV": {"300 K": [0.02, 0.15, 0.48, null], "600 K": [-0.03, 0.13, 0.46, null], "900 K": [-0.03, 0.09, 0.42, null]}, "conductivity_mass_in_electron_masses": {"300 K": [0.11, 0.13, 0.24, null], "600 K": [0.12, 0.14, 0.24, null], "900 K": [0.15, 0.16, 0.26, null]}, "seebeck_mass_in_electron_masses": {"300 K": [0.095, 0.11, 0.22, null], "600 K": [0.1, 0.11, 0.25, null], "900 K": [0.12, 0.13, 0.27, null]}, "highest_power_factor_over_relaxation_time_1e10_W_per_m_K2_s": {"300 K": 1.3, "600 K": 6.5, "900 K": 16}, "doping_at_that_power_factor_per_cm3": {"300 K": 1e+20, "600 K": 1e+20, "900 K": 2e+20}, "seebeck_coefficient_at_that_power_factor_microvolt_per_K": {"300 K": -32, "600 K": -70, "900 K": -104}, "with_a_coefficient_of_at_least_100_microvolt_per_K": {"highest_power_factor_over_relaxation_time_1e10_W_per_m_K2_s": {"300 K": 1.1, "600 K": 3.2}, "doping_at_that_power_factor_per_cm3": {"300 K": 3e+18, "600 K": 1e+19}, "seebeck_coefficient_at_that_power_factor_microvolt_per_K": {"300 K": -133, "600 K": -128}}, "gap_of_these_bands_eV": 0.42}, "structure": {"cell": {"a": 13.153, "b": 3.971, "c": 5.63, "beta": 115.33}, "sites": [["Cu", "2a", 0, 0, 0], ["Zn", "2a", 0.3358, 0, 0.3422], ["Ga", "2a", 0.6635, 0, 0.6838], ["Se", "2a", 0.1636, 0, 0.4212], ["Se", "2a", 0.4996, 0, 0.763], ["Se", "2a", 0.8347, 0, 0.0857]], "relaxed_in": "r²SCAN", "starting_structure": "a calculated one from the Materials Project"}, "ground_state": {"method": "r²SCAN", "program": "dft", "energy_above_hull_meV_per_atom": 15, "magnetic_order": "none"}, "notes_on_the_results": {"notes": ["The undoped crystal's own electrons and holes change the coefficient by 10 μV/K or more up to 10¹⁸ per cm³ at 600 K and up to 10¹⁸ at 900 K, and the second set's often at heavier doping and lower temperature too. Those values hang on the gap, and on giving electrons and holes the same relaxation time. r²SCAN usually makes a gap too narrow. HSE06 gives these bands a gap of 1.17 eV.", "The bands have a gap of 0.42 eV, against a gap of 0.43 eV without spin–orbit coupling.", "Within 0.3 eV of their bottom, the conduction bands have minima at Γ (one valley).", "A null Seebeck coefficient at one doping is where the Fermi level would lie over 0.5 eV beyond the gap, which wasn't calculated.", "The highest power factor is sought among the dopings of 10¹⁷ to 10²¹ per cm³ that give the coefficient the carriers' own sign, and leave the Fermi level within 0.5 eV of the gap. At 300, 600 and 900 K it is still rising at one of those limits. At 300 and 600 K its coefficient is under 100 μV/K in size, so the carriers' own conduction of heat would leave a poor thermoelectric."]}, "run_times": {"this_property": ["r²SCAN+SOC single point with band energies, 4 runs (6 atoms, 135 k-points): from 16 s (bands at 94 k-points) to 23 s (bands at 108 k-points) on 16 vCPUs (AMD EPYC), summing to 79 s.", "BoltzTraP2, band interpolation and Boltzmann transport (6 atoms, 8 bands, 342 irreducible k-points): 23 s on 4 vCPUs (AMD EPYC).", "BoltzTraP2, band interpolation and search for valleys (6 atoms, 8 bands, 342 irreducible k-points): 20 s on 4 vCPUs (AMD EPYC).", "Together these used 24 vCPU-minutes."]}}